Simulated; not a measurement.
{"material": "amorphous Hf₀.₇Sc₀.₃O₁.₈₅ on 4H-SiC", "family": "amorphous insulators on GaN and silicon carbide", "design": {"channel": "4H-SiC", "host": "Hf", "guest": "Sc", "share": 0.3, "nitrogen": 0}, "what": "one cell of amorphous Hf₀.₇Sc₀.₃O₁.₈₅", "formula": "Hf24Sc10O63", "method": "Quenched from the melt with the learned potential PET-MAD, which also gave the vibrations, and relaxed with its cell in r²SCAN (our DFT code). The gap with vibrations is from one snapshot, so its difference from the gap at rest is noisy. A gap is at Γ. It passes over one filled level for every 20 anions, and up to as many empty ones that are spread over fewer than ten atoms. The optical permittivity is from r²SCAN in VASP.", "check_against_measurements": {"summary": "Barriers for holes were compared with 18 photoemission values from three groups, mostly of simple oxides on GaN. A change of insulator within one group's values was 0.63 eV off, against 1.03 eV for predicting no change, but among the metal oxides alone it was hardly better than predicting no change. Barriers for electrons failed the same check (1.6 eV off, no better than no change), and oxynitrides, the interface's own dipole and the other properties are unchecked.", "properties": {"barrier for holes": {"bar": "missed, with an error in a change of 0.63 eV, where 0.5 was allowed and predicting no change gives 1.03", "least_change_taken_as_resolved": "0.65 eV"}}, "failed": {"barrier for electrons": "an error in a change of 1.63 eV, against a bar of 0.50 and 1.60 for predicting no change"}}, "known_limit": "Against 12 measured cases on GaN and SiC, ten of this method's conduction edges were within about 0.8 eV, as often high as low. MgO's was about 3 eV too low, and that of an oxide of Al and Ti 1.5 eV too high. So a change in the barrier for electrons between insulators was no better than predicting none.", "caveats": ["By our own rule, a cell is partly crystallised if its cations' strongest Bragg peak is over half a perfect crystal's. Glassy ones have 0.15 to 0.4 of it, and some lie between.", "The hybrid's gaps of these glasses can miss those of real films by about 2 eV either way. Silica's is 9.9 eV against a measured 8.9 (Afanas'ev and Stesmans, 2000), and MgO's barriers on GaN are 2.3 eV for holes and 0.1 for electrons, against a measured 1.2 and 2.8 (Supardan and colleagues, 2019)."], "quench_ps": 13.8, "partly_crystallised": false, "density_g_cm3": 7.585, "optical_permittivity_zz": 4.045, "gap_ev": {"r2scan": 4.456, "hse06": 5.572, "dielectric_dependent_pbe0": 6.304, "dielectric_dependent_pbe0_with_vibrations": 6.201}, "cations": {"Hf": {"anions_around": 6.25, "median_bond_angstrom": 2.099}, "Sc": {"anions_around": 5.8, "median_bond_angstrom": 2.114}}, "largest_force_left_ev_angstrom": 0.037, "structure_from_learned_potential": {"lattice_angstrom": [[10.787, 0.0, 0.0], [0.0, 10.787, 0.0], [0.0, 0.0, 10.787]], "sites_fractional": [["O", 0.8582, 0.8993, 0.0323], ["Sc", 0.9194, 0.2037, 0.731], ["O", 0.2155, 0.9354, 0.6072], ["O", 0.3917, 0.4368, 0.4351], ["Hf", 0.5285, 0.7244, 0.7735], ["Sc", 0.3234, 0.2098, 0.1956], ["O", 0.5873, 0.8702, 0.2727], ["Hf", 0.557, 0.4811, 0.5033], ["O", 0.3594, 0.0584, 0.3028], ["O", 0.6008, 0.6331, 0.4171], ["Hf", 0.1346, 0.7091, 0.9693], ["O", 0.5035, 0.5761, 0.1436], ["O", 0.7157, 0.2819, 0.1005], ["O", 0.7129, 0.3829, 0.576], ["O", 0.311, 0.3876, 0.8671], ["Hf", 0.5697, 0.2079, 0.0047], ["Hf", 0.8839, 0.7178, 0.7656], ["Hf", 0.7294, 0.7609, 0.4293], ["O", 0.264, 0.8158, 0.8628], ["Hf", 0.2011, 0.7643, 0.686], ["O", 0.1752, 0.0597, 0.8985], ["O", 0.0981, 0.0893, 0.4045], ["O", 0.8847, 0.2901, 0.3939], ["Hf", 0.0214, 0.6837, 0.3644], ["O", 0.1233, 0.5253, 0.3751], ["O", 0.434, 0.6046, 0.885], ["O", 0.9921, 0.338, 0.6146], ["O", 0.5925, 0.2126, 0.8161], ["O", 0.1022, 0.8712, 0.0549], ["Sc", 0.4666, 0.1867, 0.6728], ["O", 0.3423, 0.8758, 0.1192], ["O", 0.9018, 0.0651, 0.2206], ["Hf", 0.6912, 0.8946, 0.9245], ["O", 0.0419, 0.4128, 0.9416], ["O", 0.1689, 0.6071, 0.8038], ["O", 0.4802, 0.3745, 0.6646], ["O", 0.6803, 0.7826, 0.0849], ["O", 0.2375, 0.5867, 0.0757], ["O", 0.8617, 0.9318, 0.4794], ["Sc", 0.5021, 0.7663, 0.1276], ["Hf", 0.7185, 0.2248, 0.4457], ["Hf", 0.0101, 0.1931, 0.2829], ["Hf", 0.2369, 0.3643, 0.482], ["O", 0.5012, 0.8414, 0.9418], ["O", 0.5729, 0.4108, 0.9503], ["O", 0.6348, 0.3792, 0.3555], ["Sc", 0.3533, 0.5086, 0.7381], ["O", 0.4008, 0.1254, 0.0331], ["Hf", 0.5201, 0.0096, 0.3805], ["Sc", 0.1935, 0.9485, 0.2075], ["O", 0.0678, 0.747, 0.5482], ["O", 0.8386, 0.7913, 0.2727], ["O", 0.1046, 0.8499, 0.3361], ["O", 0.2434, 0.3514, 0.0896], ["O", 0.0186, 0.6269, 0.181], ["O", 0.9259, 0.554, 0.6912], ["O", 0.2889, 0.2153, 0.5872], ["Hf", 0.0465, 0.9458, 0.5021], ["Hf", 0.3477, 0.9612, 0.944], ["O", 0.5461, 0.1487, 0.5109], ["O", 0.0195, 0.0588, 0.6631], ["O", 0.9962, 0.3372, 0.1537], ["Hf", 0.2012, 0.0984, 0.7073], ["O", 0.6697, 0.0961, 0.3117], ["O", 0.6089, 0.8976, 0.5051], ["O", 0.4744, 0.3247, 0.14], ["O", 0.7839, 0.5148, 0.1043], ["Hf", 0.1266, 0.4676, 0.191], ["Sc", 0.8651, 0.3606, 0.012], ["O", 0.9521, 0.1668, 0.9389], ["O", 0.5942, 0.5685, 0.6862], ["O", 0.7801, 0.7642, 0.6153], ["O", 0.1169, 0.2565, 0.7816], ["O", 0.7786, 0.143, 0.6096], ["Sc", 0.8496, 0.691, 0.0956], ["O", 0.8635, 0.6113, 0.431], ["Hf", 0.0694, 0.4479, 0.7581], ["O", 0.9529, 0.6612, 0.9425], ["Sc", 0.9939, 0.9708, 0.9245], ["O", 0.6004, 0.9058, 0.7483], ["O", 0.3769, 0.0579, 0.7737], ["O", 0.6529, 0.0402, 0.0429], ["O", 0.7166, 0.7133, 0.8541], ["Hf", 0.1258, 0.24, 0.9731], ["Hf", 0.3864, 0.4706, 0.0162], ["Sc", 0.882, 0.4515, 0.527], ["Hf", 0.7598, 0.9548, 0.1909], ["O", 0.3762, 0.697, 0.6594], ["Hf", 0.643, 0.3991, 0.778], ["O", 0.2049, 0.4727, 0.6256], ["O", 0.0414, 0.8219, 0.7968], ["O", 0.8319, 0.9452, 0.7999], ["O", 0.1526, 0.1266, 0.1422], ["Hf", 0.6302, 0.438, 0.1761], ["O", 0.1843, 0.3075, 0.3115], ["Hf", 0.7413, 0.9577, 0.6313], ["O", 0.8162, 0.3527, 0.8252]]}, "structure_after_r2scan": {"lattice_angstrom": [[10.872, 0.131, -0.093], [0.131, 10.759, 0.046], [-0.093, 0.046, 10.749]], "sites_fractional": [["O", 0.8581, 0.8993, 0.0325], ["Sc", 0.9192, 0.2071, 0.731], ["O", 0.2104, 0.9346, 0.6102], ["O", 0.3914, 0.4409, 0.4266], ["Hf", 0.5259, 0.7278, 0.7766], ["Sc", 0.3248, 0.2076, 0.1929], ["O", 0.5983, 0.8701, 0.2749], ["Hf", 0.5552, 0.4815, 0.4984], ["O", 0.3624, 0.0573, 0.3037], ["O", 0.6032, 0.6345, 0.4181], ["Hf", 0.1341, 0.7105, 0.9701], ["O", 0.5054, 0.5775, 0.1416], ["O", 0.7163, 0.2813, 0.0963], ["O", 0.712, 0.3853, 0.5751], ["O", 0.321, 0.3933, 0.8623], ["Hf", 0.5674, 0.2078, 0.0046], ["Hf", 0.8827, 0.7199, 0.7677], ["Hf", 0.7297, 0.7615, 0.4273], ["O", 0.2626, 0.8158, 0.8663], ["Hf", 0.1988, 0.7642, 0.689], ["O", 0.1717, 0.0567, 0.8998], ["O", 0.1023, 0.0782, 0.3975], ["O", 0.8856, 0.286, 0.3952], ["Hf", 0.0206, 0.6815, 0.3647], ["O", 0.1251, 0.5217, 0.3755], ["O", 0.4328, 0.6104, 0.8878], ["O", 0.9955, 0.3405, 0.6174], ["O", 0.5874, 0.2106, 0.8163], ["O", 0.103, 0.8711, 0.059], ["Sc", 0.4624, 0.1834, 0.6702], ["O", 0.3441, 0.8746, 0.1238], ["O", 0.9044, 0.0665, 0.2193], ["Hf", 0.6904, 0.896, 0.924], ["O", 0.0381, 0.4133, 0.939], ["O", 0.1719, 0.6074, 0.8068], ["O", 0.4794, 0.3707, 0.6557], ["O", 0.6827, 0.7838, 0.0844], ["O", 0.235, 0.584, 0.0787], ["O", 0.8577, 0.9362, 0.4792], ["Sc", 0.507, 0.7675, 0.1291], ["Hf", 0.7209, 0.2252, 0.4455], ["Hf", 0.0106, 0.1922, 0.2843], ["Hf", 0.2399, 0.3717, 0.4775], ["O", 0.5016, 0.8457, 0.9431], ["O", 0.5728, 0.4121, 0.9493], ["O", 0.6337, 0.3783, 0.3528], ["Sc", 0.362, 0.5129, 0.7338], ["O", 0.4024, 0.1238, 0.034], ["Hf", 0.5259, 0.0109, 0.3788], ["Sc", 0.194, 0.9468, 0.2155], ["O", 0.0631, 0.7476, 0.5515], ["O", 0.8435, 0.7898, 0.2737], ["O", 0.1059, 0.8432, 0.3392], ["O", 0.2418, 0.3482, 0.0838], ["O", 0.0158, 0.6215, 0.1826], ["O", 0.9294, 0.5553, 0.6954], ["O", 0.2853, 0.2159, 0.5849], ["Hf", 0.0429, 0.9441, 0.5035], ["Hf", 0.3431, 0.9609, 0.948], ["O", 0.5521, 0.1453, 0.5132], ["O", 0.0188, 0.0627, 0.6611], ["O", 0.9985, 0.3314, 0.1475], ["Hf", 0.2003, 0.0999, 0.7065], ["O", 0.6719, 0.0985, 0.3112], ["O", 0.6062, 0.8952, 0.5063], ["O", 0.474, 0.3255, 0.1381], ["O", 0.7833, 0.5143, 0.1047], ["Hf", 0.1257, 0.4632, 0.1882], ["Sc", 0.8622, 0.3636, 0.0091], ["O", 0.9494, 0.1651, 0.9337], ["O", 0.5804, 0.5653, 0.6885], ["O", 0.7791, 0.7661, 0.6145], ["O", 0.1233, 0.258, 0.7867], ["O", 0.7803, 0.1454, 0.6131], ["Sc", 0.8502, 0.69, 0.096], ["O", 0.8652, 0.6112, 0.4329], ["Hf", 0.0788, 0.4487, 0.7581], ["O", 0.9534, 0.6633, 0.9445], ["Sc", 0.9925, 0.9694, 0.9248], ["O", 0.598, 0.9108, 0.7486], ["O", 0.3729, 0.0584, 0.7762], ["O", 0.6541, 0.0412, 0.0437], ["O", 0.7147, 0.7139, 0.8525], ["Hf", 0.1189, 0.2352, 0.9771], ["Hf", 0.3845, 0.4732, 0.015], ["Sc", 0.8788, 0.4544, 0.5341], ["Hf", 0.7648, 0.9572, 0.1912], ["O", 0.374, 0.7043, 0.6604], ["Hf", 0.6374, 0.3935, 0.7764], ["O", 0.211, 0.4767, 0.6241], ["O", 0.0409, 0.8214, 0.801], ["O", 0.8308, 0.9391, 0.7979], ["O", 0.155, 0.1234, 0.1429], ["Hf", 0.6309, 0.4367, 0.1714], ["O", 0.1844, 0.3042, 0.31], ["Hf", 0.7361, 0.96, 0.6309], ["O", 0.8105, 0.3522, 0.8235]]}, "run_times": ["r²SCAN and HSE06 on the channel's crystal in our DFT code (8 atoms): 8 s on 16 vCPUs (Intel Xeon).", "melt, quench and vibrations of the glass with PET-MAD, 6 runs (97 atoms): 1,925 to 2,149 s each on 4 vCPUs (AMD EPYC).", "r²SCAN relaxation of the glass in our DFT code, 6 runs (97 atoms): 108 to 354 s each on 16 vCPUs (AMD EPYC, Intel Xeon).", "levels of the glass in our DFT code, once with HSE06 and twice with dielectric-dependent PBE0, 6 runs (97 atoms): 325 to 1,279 s each on 16 vCPUs (AMD EPYC, Intel Xeon).", "melt and quench of the insulator on the channel with PET-MAD, 10 runs (274 atoms): 1,068 to 1,601 s each on 16 vCPUs (AMD EPYC).", "r²SCAN relaxation of the stack in our DFT code, 10 runs (370 atoms): 255 to 606 s each on 16 vCPUs (Intel Xeon)."]}